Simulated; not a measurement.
{"formula": "Tm4Mn4Sn7", "space_group": "I4/mmm", "property": "Mössbauer parameters", "of": {"nucleus": "119Sn"}, "method": {"name": "r²SCAN", "program": "our DFT code", "known_error": "In our tests its isomer shifts missed 27 measured ones by 0.12 mm/s on average, and its splittings were typically a quarter off, and too large for tin(II)."}, "notes": ["The parameters are for atoms at rest. Velocities are for the γ ray of 23.87 keV. The splitting has the sign of eQVzz, for the excited level's tabulated quadrupole moment Q of −132 mb (Stone, IAEA, INDC(NDS)-0833, 2021). A site's number counts its element's sites in the structure's order.", "The hyperfine field rests on the calculated magnetic order, leaves out its orbital and dipolar parts, and isn't given as a value. At Sb in Pd₂MnSb it was 15% too large (Phys. Rev. C 13, OSTI 7362589).", "The isomer shift is against CaSnO₃ or SnO₂, from the density at the nucleus by a straight line that is fitted to the measured shifts of 27 sites. How well it ranks similar crystals hasn't been tested. Any hyperfine field from the 4f moments of Tm is left out.", "Spin–orbit coupling is left out, which can move the gradients at and beside Sn. In our tests it moved some heavy elements' by next to nothing, and Bi's in Bi₂Se₃ by over half.", "The gradients are those of the magnetic state, whose order, uneven filling of the orbitals or slight distortion can give a site a gradient or an asymmetry that the structure's symmetry forbids.", "The remaining notes are on the crystal's structure and ground state.", "Tm is calculated as trivalent, with its 4f electrons held in the core, so their moment and levels are left out. Its PAW file is pslibrary's, regenerated with an added f projector that was set by agreement with VASP.", "r²SCAN can give a metal moments that are too large, or that the real one lacks, and can choose the wrong order."], "values": {"sites": {"Sn1": {"isomer_shift_mm_per_s": 1.8, "quadrupole_splitting_mm_per_s": -1.55, "Vzz_1e21_V_per_m2": 18.7, "asymmetry": 0, "Vzz_axis": "along c (towards a neighbouring Sn)", "contact_hyperfine_field_T": null}, "Sn2": {"isomer_shift_mm_per_s": 1.72, "quadrupole_splitting_mm_per_s": -0.27, "Vzz_1e21_V_per_m2": 3.21, "asymmetry": 0.26, "Vzz_axis": "along c", "contact_hyperfine_field_T": null}, "Sn3": {"isomer_shift_mm_per_s": 2.12, "quadrupole_splitting_mm_per_s": -0.87, "Vzz_1e21_V_per_m2": 10.2, "asymmetry": 0.43, "Vzz_axis": "along c", "contact_hyperfine_field_T": null}, "Sn4": {"isomer_shift_mm_per_s": 1.84, "quadrupole_splitting_mm_per_s": 0.55, "Vzz_1e21_V_per_m2": -6.58, "asymmetry": 0.02, "Vzz_axis": "at right angles to c", "contact_hyperfine_field_T": null}}, "mean_isomer_shift_mm_per_s": 1.88}, "structure": {"cell": {"a": 14.951, "c": 5.943}, "sites": [["Tm", "8h", 0.3612, 0.3612, 0], ["Tm", "8i", 0.1928, 0, 0], ["Mn", "16k", 0.1503, 0.6503, 0.25], ["Sn", "4e", 0, 0, 0.2506], ["Sn", "8h", 0.2013, 0.2013, 0], ["Sn", "8i", 0.4037, 0, 0], ["Sn", "8j", 0.2168, 0.5, 0]], "relaxed_in": "r²SCAN", "starting_structure": "a measured one from the Crystallography Open Database"}, "ground_state": {"method": "r²SCAN", "program": "our DFT code", "energy_above_hull_meV_per_atom": 0, "magnetic_order_without_4f_moments": "antiferromagnetic"}, "notes_on_the_results": {"notes": ["At Sn1 the calculation gives a contact hyperfine field of zero.", "At Sn2 the calculation gives a contact hyperfine field of zero.", "At Sn3 the calculation gives a contact hyperfine field of size 19.3 T.", "At Sn4 the calculation gives a contact hyperfine field of size 20.0 T.", "By Löwdin's projections, Sn1's valence shell holds 1.32 s and 3.07 p electrons, of which the p orbital along the axis of Vzz holds 0.82 electrons, and the two across it 1.13 each on average; Sn3's valence shell holds 1.53 s and 2.90 p electrons, of which the p orbital along the axis of Vzz holds 0.90 electrons, and the two across it 1.00 each on average; Sn4's valence shell holds 1.42 s and 3.14 p electrons, of which the p orbital along the axis of Vzz holds 1.14 electrons, and the two across it 1.00 each on average. These counts move charge from anions to cations, so they compare only between sites with like neighbours, and to about 0.03 electron. In our tests such counts followed large changes of a gradient, but not always those of about 10%. In a few test crystals an s electron was worth about +3.6 mm/s of shift, and a p electron −0.4."]}, "run_times": {"this_property": ["Our DFT code, r²SCAN single point with electric field gradients, 2 runs (60 atoms, spin-polarised): 3.1 min (63 k-points) and 8.6 min (80 k-points) on 16 vCPUs.", "Our DFT code, r²SCAN single point (60 atoms, 80 k-points, spin-polarised): 9.5 min on 16 vCPUs (AMD EPYC).", "Together these used 5.7 vCPU-hours."]}}